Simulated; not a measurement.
{"formula": "Zr2InSb3", "space_group": "P-4m2", "property": "plasma frequency and Fermi velocity", "method": {"name": "r²SCAN", "program": "The DFT code and BoltzTraP2 26.3.1", "known_error": "In our tests on 28 metals, its plasma frequencies missed the measured ones by 13% in the median and were mostly too high, most of all in the magnets Fe and FeSn, at 1.7 and 2.6 times the measured."}, "notes": ["BoltzTraP2 interpolated the bands from 360 irreducible k-points. The sums over the Fermi surface are at 300 K, without spin–orbit coupling. The plasma frequency is Drude's, unscreened. All electrons are taken to have one mean free path λ, which isn't calculated. Correlations that make electrons heavier are left out."], "structure": {"cell": {"a": 4.042, "c": 8.817}, "sites": [["Zr", "2g", 0, 0.5, 0.2691], ["In", "1a", 0, 0, 0], ["Sb", "1b", 0.5, 0.5, 0], ["Sb", "2g", 0, 0.5, 0.6188]], "relaxed_in": "r²SCAN", "starting_structure": "a calculated one from the Alexandria database"}, "values": {"plasma_frequency_eV": 3.71, "rms_fermi_velocity_1e5_m_per_s": 6.14, "resistivity_times_mean_free_path_1e-16_ohm_m2": 23.2, "lowest_plasma_frequency_eV": 1.86, "highest_plasma_frequency_eV": 4.35, "resistivity_times_mean_free_path_along_best_axis_1e-16_ohm_m2": 17.0, "resistivity_times_mean_free_path_along_worst_axis_1e-16_ohm_m2": 86.3}, "ground_state": {"method": "r²SCAN", "program": "dft", "energy_above_hull_meV_per_atom": 43, "magnetic_order": "none"}, "notes_on_the_results": {"notes": ["The plasma frequency is 4.35 eV in the ab plane and 1.86 along c, with a root mean square of 3.71. On their own k-mesh, these sums have 0.34 states per eV and atom at the Fermi level.", "The resistivity times λ is 17.0 × 10⁻¹⁶ Ω m² in the ab plane and 86.3 along c, with a harmonic mean of 23.2."]}, "run_times": {"this_property": ["r²SCAN single point with band energies, 2 runs (6 atoms, 294 k-points): 13 s (bands at 147 k-points) and 15 s (bands at 65 k-points) on 4 vCPUs (AMD EPYC).", "r²SCAN single point with band energies, 3 runs (6 atoms, 294 k-points): from 12 s (bands at 320 k-points) to 13 s (bands at 360 k-points) on 16 vCPUs (AMD EPYC), summing to 38 s.", "BoltzTraP2, band interpolation and Boltzmann transport, 3 runs (6 atoms, 3 bands): from 3 s (65 irreducible k-points) to 4 s (360 irreducible k-points) on 4 vCPUs (AMD EPYC), summing to 10 s.", "Together these used 13 vCPU-minutes."]}}